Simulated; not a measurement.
{"formula": "Ba4Mo3O10", "space_group": "C2/m", "property": "altermagnetism and spin splitting", "method": {"name": "r²SCAN+U (U = 2.7 eV on Mo)", "program": "dft", "known_error": "Its classing of a given order agreed with a second analysis for all 137 antiferromagnets in our tests, so it is as sure as the calculated order and structure."}, "notes": ["These values belong to the calculated collinear order, which may well not be the real one, and another order would have others.", "In the calculated order, spins are parallel out to 4.00 Å, and opposed in all of the Mo1–Mo1 pairs at 4.13 Å and in all of the Mo2–Mo2 pairs at 4.13 Å. An element's sites are numbered as they come in the structure. The real crystal's pattern can be another.", "The remaining notes are on the crystal's structure and ground state.", "The crystal's structure is within 0.1 Å of space group Immm.", "r²SCAN+U can choose the wrong magnetic order, or give one to a crystal that really has none.", "With a U, an order of the d orbitals can distort a crystal far more than it really does."], "caution": "The crystal's structure or ground state is in some doubt; see the notes after the results.", "values": {"is_altermagnet": false, "largest_spin_moment_within_a_sphere_μB": 1.16}, "structure": {"cell": {"a": 5.727, "b": 29.901, "c": 4.004, "beta": 133.89}, "sites": [["Ba", "4g", 0, 0.2967, 0], ["Ba", "4g", 0, 0.431, 0], ["Mo", "2a", 0, 0, 0], ["Mo", "4g", 0, 0.1384, 0], ["O", "2c", 0, 0, 0.5], ["O", "2d", 0, 0.5, 0.5], ["O", "4g", 0, 0.0669, 0], ["O", "4g", 0, 0.2073, 0], ["O", "4h", 0, 0.1373, 0.5], ["O", "4h", 0, 0.3623, 0.5]], "relaxed_in": "r²SCAN+U (U = 2.7 eV on Mo)", "starting_structure": "a calculated one from the Alexandria database"}, "ground_state": {"method": "r²SCAN+U", "program": "dft", "energy_above_hull_meV_per_atom": 23, "magnetic_order": "antiferromagnetic"}, "notes_on_the_results": {"notes": ["It isn't an altermagnet, since a translation takes one spin's atoms to the other's, which makes the two spins' bands the same at every k-point. None of the orders that were searched is one.", "The remaining notes are on the crystal's structure and ground state.", "The crystal's relaxation began in space group I4/mmm with 17 atoms in the primitive cell, and didn't keep that symmetry.", "Another structure of this formula, one from Alexandria in space group Cmmm, lies 11 meV per atom below the crystal.", "The crystal comes out as a metal with its U, which suits insulators: a U favours moments, and an order of charges or orbitals that would open a gap can be missed."]}}